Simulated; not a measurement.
{"series": "Ions by the loss of I from SnBrIₙ, in the gas", "what_changes": "the number of I ligands, n", "about": "These values are gathered from the members' own records, and the series may have further members that aren't given here. A pair of members is compared in the methods that have both. The methods disagree on it if two put it in opposite orders, each by more than any stated margin, and it's otherwise too close to tell if one is within that margin. Signs are counted likewise. A percentage is null where the mean size is within the margin. Agreement between methods doesn't show that they're right.", "quantities": [{"quantity": "the threshold at 0 K of dissociative attachment, with the electron on what is lost, in eV", "methods_and_checks": ["A threshold is the least energy that an electron has to bring for the parts at rest, with no barrier or resonance calculated, and a negative one means that the step gives out energy. Single points in PySCF, in a triple-zeta basis with diffuse functions (quadruple zeta for CCSD(T)), on ωB97X-D3(BJ) structures, with a shared spin–orbit shift and, unless the value is vertical, zero-point energy. A member may never have been made. Each ion has the lowest form that any start reached. Other isomers weren't searched for, and may lie lower. Thresholds of attachment aren't checked against measurements."], "members": [{"member": "e⁻ + SnBrI → SnBr + I⁻", "ωB97M-V": -0.37, "PBE0-D3(BJ)": -0.24, "r²SCAN-D4": -0.28, "B2GP-PLYP-D3(BJ)": -0.17, "CCSD(T)": -0.32}, {"member": "e⁻ + SnBrI2 → SnBrI + I⁻", "ωB97M-V": -2.04, "PBE0-D3(BJ)": -1.89, "r²SCAN-D4": -1.89, "B2GP-PLYP-D3(BJ)": -1.96, "CCSD(T)": -2.07}, {"member": "e⁻ + SnBrI3 → SnBrI2 + I⁻", "ωB97M-V": -0.7, "PBE0-D3(BJ)": -0.69, "r²SCAN-D4": -0.82, "B2GP-PLYP-D3(BJ)": -0.6, "CCSD(T)": -0.66}], "agreement": {"margin": 0.05, "all methods": {"on_each_member's_sign": {"agree": 3, "disagree": 0}, "on_each_pair's_order": {"agree": 3, "disagree": 0}}, "PBE0-D3(BJ) against ωB97M-V": {"on_each_member's_sign": {"agree": 3, "disagree": 0}, "on_each_pair's_order": {"agree": 3, "disagree": 0}, "mean_difference": 0.0967, "mean_absolute_difference_as_percent_of_the_mean_size": 9.3, "mean_absolute_difference_in_changes_between_members_as_percent_of_their_mean_size": 8.4}, "r²SCAN-D4 against ωB97M-V": {"on_each_member's_sign": {"agree": 3, "disagree": 0}, "on_each_pair's_order": {"agree": 3, "disagree": 0}, "mean_difference": 0.04, "mean_absolute_difference_as_percent_of_the_mean_size": 11.6, "mean_absolute_difference_in_changes_between_members_as_percent_of_their_mean_size": 16.2}, "B2GP-PLYP-D3(BJ) against ωB97M-V": {"on_each_member's_sign": {"agree": 3, "disagree": 0}, "on_each_pair's_order": {"agree": 3, "disagree": 0}, "mean_difference": 0.127, "mean_absolute_difference_as_percent_of_the_mean_size": 12.2, "mean_absolute_difference_in_changes_between_members_as_percent_of_their_mean_size": 7.2}, "CCSD(T) against ωB97M-V": {"on_each_member's_sign": {"agree": 3, "disagree": 0}, "on_each_pair's_order": {"agree": 3, "disagree": 0}, "mean_difference": 0.02, "mean_absolute_difference_as_percent_of_the_mean_size": 3.9, "mean_absolute_difference_in_changes_between_members_as_percent_of_their_mean_size": 4.8}}}, {"quantity": "the threshold at 0 K of dissociative ionisation, in eV", "methods_and_checks": ["A threshold is the least energy that an electron has to bring for the parts at rest, with no barrier or resonance calculated, and a negative one means that the step gives out energy. Single points in PySCF, in a triple-zeta basis with diffuse functions (quadruple zeta for CCSD(T)), on ωB97X-D3(BJ) structures, with a shared spin–orbit shift and, unless the value is vertical, zero-point energy. A member may never have been made. Each ion has the lowest form that any start reached. Other isomers weren't searched for, and may lie lower. The check that follows covers only the members that are marked as within it. On 16 measured thresholds of dissociative ionisation (of halomethanes, three hydrides and three carbonyls), ωB97M-V is off by a mean of 0.25 eV (2.1%), which passes the limit of 3% that was set beforehand, as do its trends."], "members": [{"member": "e⁻ + SnBrI → SnBr⁺ + I + 2 e⁻", "ωB97M-V": 9.66, "PBE0-D3(BJ)": 9.85, "r²SCAN-D4": 9.89, "B2GP-PLYP-D3(BJ)": 9.79, "CCSD(T)": 9.71}, {"member": "e⁻ + SnBrI2 → SnBrI⁺ + I + 2 e⁻", "ωB97M-V": 9.92, "PBE0-D3(BJ)": 10.02, "r²SCAN-D4": 10.07, "B2GP-PLYP-D3(BJ)": 9.94, "CCSD(T)": 9.95}, {"member": "e⁻ + SnBrI3 → SnBrI2⁺ + I + 2 e⁻", "ωB97M-V": 10.11, "PBE0-D3(BJ)": 10.16, "r²SCAN-D4": 10.13, "B2GP-PLYP-D3(BJ)": 10.13, "CCSD(T)": 10.09}], "agreement": {"margin": 0.05, "all methods": {"on_each_member's_sign": {"agree": 3, "disagree": 0}, "on_each_pair's_order": {"agree": 3, "disagree": 0}}, "PBE0-D3(BJ) against ωB97M-V": {"on_each_member's_sign": {"agree": 3, "disagree": 0}, "on_each_pair's_order": {"agree": 3, "disagree": 0}, "mean_difference": 0.113, "mean_absolute_difference_as_percent_of_the_mean_size": 1.1, "mean_absolute_difference_in_changes_between_members_as_percent_of_their_mean_size": 31.1}, "r²SCAN-D4 against ωB97M-V": {"on_each_member's_sign": {"agree": 3, "disagree": 0}, "on_each_pair's_order": {"agree": 3, "disagree": 0}, "mean_difference": 0.133, "mean_absolute_difference_as_percent_of_the_mean_size": 1.3, "mean_absolute_difference_in_changes_between_members_as_percent_of_their_mean_size": 46.7}, "B2GP-PLYP-D3(BJ) against ωB97M-V": {"on_each_member's_sign": {"agree": 3, "disagree": 0}, "on_each_pair's_order": {"agree": 3, "disagree": 0}, "mean_difference": 0.0567, "mean_absolute_difference_as_percent_of_the_mean_size": 0.6, "mean_absolute_difference_in_changes_between_members_as_percent_of_their_mean_size": 24.4}, "CCSD(T) against ωB97M-V": {"on_each_member's_sign": {"agree": 3, "disagree": 0}, "on_each_pair's_order": {"agree": 3, "disagree": 0}, "mean_difference": 0.02, "mean_absolute_difference_as_percent_of_the_mean_size": 0.3, "mean_absolute_difference_in_changes_between_members_as_percent_of_their_mean_size": 15.6}}}, {"quantity": "the threshold at 0 K of dissociative attachment, with the electron on what remains, in eV", "methods_and_checks": ["A threshold is the least energy that an electron has to bring for the parts at rest, with no barrier or resonance calculated, and a negative one means that the step gives out energy. Single points in PySCF, in a triple-zeta basis with diffuse functions (quadruple zeta for CCSD(T)), on ωB97X-D3(BJ) structures, with a shared spin–orbit shift and, unless the value is vertical, zero-point energy. A member may never have been made. Each ion has the lowest form that any start reached. Other isomers weren't searched for, and may lie lower. Thresholds of attachment aren't checked against measurements."], "members": [{"member": "e⁻ + SnBrI → SnBr⁻ + I", "ωB97M-V": 1.19, "PBE0-D3(BJ)": 1.3, "r²SCAN-D4": 1.23, "B2GP-PLYP-D3(BJ)": 1.39, "CCSD(T)": 1.18}, {"member": "e⁻ + SnBrI2 → SnBrI⁻ + I", "ωB97M-V": -0.96, "PBE0-D3(BJ)": -0.75, "r²SCAN-D4": -0.75, "B2GP-PLYP-D3(BJ)": -0.81, "CCSD(T)": -0.95}, {"member": "e⁻ + SnBrI3 → SnBrI2⁻ + I", "ωB97M-V": -1.72, "PBE0-D3(BJ)": -1.55, "r²SCAN-D4": -1.62, "B2GP-PLYP-D3(BJ)": -1.61, "CCSD(T)": -1.68}], "agreement": {"margin": 0.05, "all methods": {"on_each_member's_sign": {"agree": 3, "disagree": 0}, "on_each_pair's_order": {"agree": 3, "disagree": 0}}, "PBE0-D3(BJ) against ωB97M-V": {"on_each_member's_sign": {"agree": 3, "disagree": 0}, "on_each_pair's_order": {"agree": 3, "disagree": 0}, "mean_difference": 0.163, "mean_absolute_difference_as_percent_of_the_mean_size": 12.7, "mean_absolute_difference_in_changes_between_members_as_percent_of_their_mean_size": 3.4}, "r²SCAN-D4 against ωB97M-V": {"on_each_member's_sign": {"agree": 3, "disagree": 0}, "on_each_pair's_order": {"agree": 3, "disagree": 0}, "mean_difference": 0.117, "mean_absolute_difference_as_percent_of_the_mean_size": 9.0, "mean_absolute_difference_in_changes_between_members_as_percent_of_their_mean_size": 5.8}, "B2GP-PLYP-D3(BJ) against ωB97M-V": {"on_each_member's_sign": {"agree": 3, "disagree": 0}, "on_each_pair's_order": {"agree": 3, "disagree": 0}, "mean_difference": 0.153, "mean_absolute_difference_as_percent_of_the_mean_size": 11.9, "mean_absolute_difference_in_changes_between_members_as_percent_of_their_mean_size": 3.1}, "CCSD(T) against ωB97M-V": {"on_each_member's_sign": {"agree": 3, "disagree": 0}, "on_each_pair's_order": {"agree": 3, "disagree": 0}, "mean_difference": 0.0133, "mean_absolute_difference_as_percent_of_the_mean_size": 1.6, "mean_absolute_difference_in_changes_between_members_as_percent_of_their_mean_size": 1.7}}}]}